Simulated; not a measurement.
{"formula": "Mg5Zn2In4", "space_group": "Pbam", "property": "optical response and colour of a metal", "method": {"name": "r²SCAN", "program": "dft", "known_error": "In our tests on 21 metals, its reflectance near 633 nm missed the measured one by 4 percentage points in the median, but by 19 to 28 in copper, TiN and AuAl₂, and in an earlier test by 38 in VN."}, "notes": ["The spectrum is that of independent particles, without local fields or spin–orbit coupling. The free electrons' damping isn't calculated, but taken as 0.1 eV. The transitions between bands are smeared by 0.1 eV, and their lifetimes, which would smooth peaks and dips, are left out.", "A reflectance is a flat surface's at normal incidence, and the colour is that of its mirror reflection in daylight. They and ε are means over polarisations. The film is free-standing and has that mean ε, and the sunlight is AM1.5G. The sphere is far smaller than the wavelength, and a value for a range is a mean over photon energy. The dip is the lowest clear local minimum from 390 to 750 nm, and its place is only rough.", "The lowest plasmon is taken as the first energy at which ε₁ rises through zero with an ε₂ under 2, or under 5 if that zero is sharp. The strongest peak of energy loss can lie far higher. Over 8 eV ε₁ often grazes zero, so the plasmon can be many eV wide, and another zero could have counted. Its energy hasn't been tested against measurement."], "values": {"unscreened_plasma_energy_of_free_electrons_eV": 6.41, "least_unscreened_plasma_energy_over_polarisations_eV": 5.23, "polarisation_of_plasmon_and_onset": "along c", "lowest_plasmon_eV": 11.56, "interband_onset_eV": null, "reflectance_percent": {"450 nm": 83, "550 nm": 80, "633 nm": 85, "650 nm": 86}, "permittivity_at_633_nm": {"ε1": -31, "ε2": 18}, "dip_in_reflectance": {"wavelength_nm": 540, "reflectance_percent": 80}, "interband_ε2": {"0.5 eV": 181, "0.75 eV": 105, "1 eV": 60, "1.25 eV": 41, "1.5 eV": 32, "2 eV": 17, "3 eV": 7.3, "5 eV": 1.3}, "plasmonic_quality_−ε1/ε2_at_633_nm": 1.7, "colour_CIELAB": {"L*": 92, "a*": 2, "b*": -1, "C*": 3}, "sunlight_absorbed_by_an_opaque_piece_percent": 15, "daylight_through_a_10_nm_film_percent": 16, "width_of_hyperbolic_range_eV": 0.0, "absorption_of_a_small_sphere_in_water_um2_per_um3": {"400 to 700 nm": 6.7, "700 to 1350 nm": 1.3}, "mean_interband_ε2_from_800_to_2500_nm": 74}, "structure": {"cell": {"a": 8.198, "b": 17.15, "c": 3.305}, "sites": [["Mg", "2a", 0, 0, 0], ["Mg", "4g", 0.1308, 0.4214, 0], ["Mg", "4g", 0.2249, 0.226, 0], ["Zn", "4h", 0.0044, 0.3049, 0.5], ["In", "4h", 0.0763, 0.8525, 0.5], ["In", "4h", 0.209, 0.5693, 0.5]], "relaxed_in": "r²SCAN", "starting_structure": "a calculated one from the Alexandria database"}, "ground_state": {"method": "r²SCAN", "program": "dft", "energy_above_hull_meV_per_atom": 45, "magnetic_order": "none"}, "notes_on_the_results": {"notes": ["The free electrons' plasma energy is 6.41 eV (6.2 along a, 5.2 along b and 7.6 along c). The plasmon is given for light polarised along c, where the crystal conducts best. With the transitions between bands, the lowest plasmon lies at 11.56 eV, where that polarisation's ε₁ rises through zero and ε₂, with the free electrons' part, is 0.18.", "For light polarised along c, the ε₂ of the transitions between bands is already over 1 at 0.3 eV, the lowest energy that is looked at, so no onset is given. A clear window, in which it stays under 1 just above the plasmon, is looked for only where the plasmon lies under 5 eV.", "At 633 nm, depending on the polarisation, it reflects 85% along a, 83% along b and 87% along c, a contrast of 4 points.", "The absorption of a small sphere of it in water has no strong, clear peak between 0.5 and 5 eV, but rises to 100 μm² per μm³ by 5 eV. The sphere's plasmon needs ε₁ near −3.5 and a small ε₂."]}, "run_times": {"this_property": ["r²SCAN single point with independent-particle optics (22 atoms, 132 k-points, 66-point k-mesh for the optics, 262 bands, k·p interpolation between the k-points): 2.9 min on 16 vCPUs (Intel Xeon)."]}}